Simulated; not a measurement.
{"step": "HfH(cyclo[CCHCHCHCH])(Cp)* → HfH(cyclo[CCHCHCHCH])* + (Cp)*", "abbreviations": {"Cp": "cyclopentadienyl, C5H5"}, "face": "HfN(100)", "about": "Part of a network of reactions for the thermal atomic layer deposition of HfN on itself. The slab was cut from the crystal at rev-vdW-DF2's lattice (a = 4.529 Å), and is 6.9 Å thick, with its lowest 50% of atoms held and Hf and N outermost. In rev-vdW-DF2 it had the lowest surface energy of 6 endings with the film's own formula, of 6 low-index faces that aren't polar, each in its smallest cell. In rev-vdW-DF2's tests of this slab with Cl, CO and an adatom, a finer k-mesh than the energies' moved an energy of adsorption by up to 0.02 eV (1.1%), a wider cell (where the site was the same) by 0.01 eV (0.6%), and more held layers by 0.07 eV (3.0%), where the percentages are of those energies' mean size. Its low work function can bring the program's warning of density in the vacuum, but 7.5 Å more vacuum moved the energies of NH₃, NH₂ and Br by at most 0.001 eV (0.1% of their binding). Vibrations are taken on a rigid slab, so by the reduced mass the stretch of a bond to one of its N, other than H's, can be a quarter or more too low.", "method": "Plane-wave PAW DFT in our DFT code. rev-vdW-DF2 made the structures and vibrations, from starts that learned potentials proposed, and r²SCAN+rVV10, optB88-vdW and RPBE are single points on those structures. optB88-vdW is close kin to rev-vdW-DF2, so their agreement shows little, and RPBE has no dispersion, so it binds large fragments too weakly. A star marks what is adsorbed. Each fragment is alone in its cell on a clean face, where a film that grows is crowded and rough. Energies are electronic, with no zero-point energy unless they say so. The slab is Hf60N60, with its lowest 60 atoms held, in a cell of 1.54 nm² by 25 Å, with a dipole correction. Its k-mesh is 2×2 shifted for structures and 3×3 shifted for energies, which are extrapolated from a Gaussian smearing of 0.2 eV. Each energy had a search for lower electronic states. rev-vdW-DF2's also tested for a magnet, and the other methods have spin only where it found one. Wavenumbers are with the slab held still, so by the reduced mass the stretch of a bond to one of its atoms is too low, by up to about half where that atom is much the lighter. Reactants and products are each at their lowest found, and apart, from runs that aren't among those timed here. Atoms count as bonded within 1.22 times the sum of their covalent radii plus 0.1 Å, and hollows of different stacking aren't told apart.", "search": "The learned potential PET-MAD began 32 scans, and refined the lowest, which it also tried at 24 other places. Another learned potential climbed from 32 copies of the lowest tops. DFT tried 3 of the lowest paths, and a lower one may exist. Moves between sites and conformers are taken to be faster than the step. One calculator jumped between all these structures, which is the likely cause of any warning on its trajectory's energy.", "known_errors": ["Against 15 barriers of small molecules on Ru, Rh, Ir and NiAl, derived from measurements (three are those of functionals that match molecular beams, one of them RPBE), the mean absolute error was 0.41 eV (46% of the mean size) in rev-vdW-DF2, 0.50 (55%) in r²SCAN+rVV10, 0.35 (39%) in optB88-vdW and 0.16 (18%) in RPBE. On average rev-vdW-DF2 put the 7 from the gas 0.56 eV (77%) too low, the 5 splittings on the surface 0.29 eV (31%) too low and the 3 recombinations 0.28 eV (22%) too high. In rev-vdW-DF2, 29 differences between them of over 0.2 eV (0.87 on average) were 58% off, and 86% had the right sign. So rev-vdW-DF2 missed our pass mark (0.2 eV and 25%, with differences under 50% off and 85% right in sign). RPBE met it. Trends between faces are barely tested. No measured case had a halogen, a precursor or a large ligand, or was on Mo or a silicide.", "In all 26 whole reactions that were checked against tabulated enthalpies (of metal halides, carbonyls and RuO₄), all four methods put the way from the gaseous precursor to the film too far uphill, by a mean 1.6 to 1.9 eV a molecule (47% to 57% of the mean size). Their spread doesn't show this error, and how it's shared among the steps is unknown.", "A random 162 steps were searched again on PET-MAD alone, about three times as hard and from another seed. In rev-vdW-DF2 its top was over 0.1 eV lower (about 14% of a typical barrier) in 24, and that much higher in 11. Only 10 of the lower ones were converged saddles that lead to the products, and those were at most 0.5 eV lower.", "As a test of the program alone, VASP made r²SCAN+rVV10 single points on the same structures for 1099 steps of smaller fragments without spin. Its barriers differed from our DFT code's by a mean 0.004 eV (0.6% of their mean size), and by at most 0.03."], "outcome": "The top is a saddle that was converged on DFT's forces, with a negative curvature along its mode. DFT relaxations from its two sides gave the structures before and after it. Those could stop at 0.05 eV/Å, so either may be a shelf and no true minimum.", "top_above_the_reactants_eV": {"rev-vdW-DF2": 0.93, "r²SCAN+rVV10": 0.83, "optB88-vdW": 0.84, "RPBE": 1.06, "range": "0.23 eV, 25% of their mean size (0.10 eV without RPBE)"}, "reaction_energy_eV": {"rev-vdW-DF2": 0.57, "r²SCAN+rVV10": 0.49, "optB88-vdW": 0.46, "RPBE": 0.55, "range": "0.11 eV, 21% of their mean size (0.11 eV without RPBE)", "signs": "agree"}, "rates": {"about": "By transition-state theory, at kT/h over the highest in free energy of the top and the two sides, with no tunnelling, diffusion or count of equivalent paths. Where two fragments meet, a constant is per site, and is to be multiplied by both coverages. The adsorbate's atoms vibrate harmonically on a rigid slab, with imaginary modes and those under 50 cm⁻¹ raised to that, which understates the entropy of what is loosely bound.", "°C": [200, 300, 400], "forward": {"rev-vdW-DF2_zero_point_change_to_the_top_eV": -0.12, "rev-vdW-DF2_prefactor_over_the_top_at_300_°C_per_s": "8.7e+12", "log10_rate_constant_per_s": {"rev-vdW-DF2": [4.2, 5.8, 7.0], "r²SCAN+rVV10": [5.3, 6.7, 7.7], "optB88-vdW": [5.2, 6.6, 7.6], "RPBE": [2.9, 4.7, 6.0], "range": [2.4, 2.0, 1.7], "range_without_RPBE": [1.1, 0.9, 0.7]}}, "backward": {"rev-vdW-DF2_zero_point_change_to_the_top_eV": -0.03, "rev-vdW-DF2_prefactor_over_the_top_at_300_°C_per_s": "8.9e+11", "log10_rate_constant_per_s": {"rev-vdW-DF2": [8.5, 9.1, 9.5], "r²SCAN+rVV10": [8.6, 9.2, 9.6], "optB88-vdW": [8.3, 8.9, 9.4], "RPBE": [6.9, 7.8, 8.4], "range": [1.7, 1.4, 1.2], "range_without_RPBE": [0.3, 0.3, 0.2]}}}, "in_rev-vdW-DF2": {"apart": {"HfH(cyclo[CCHCHCHCH])(Cp)*": "Hf to 4 Hf and 1 N; C to 1 Hf (×2); H to 1 Hf (×2)", "HfH(cyclo[CCHCHCHCH])*": "Hf to 4 Hf and 1 N; C to 1 Hf; H to 1 Hf", "(Cp)*": "C to 1 Hf (×2)"}, "along_the_path": {"before": {"eV_against_the_top_on_the_structures_mesh": -0.45, "parting_Hf1–C8_Å": 2.44, "bonded": "Hf to 4 Hf and 1 N; C to 1 Hf (×4); H to 1 Hf"}, "top": {"eV_against_the_top_on_the_structures_mesh": 0.0, "parting_Hf1–C8_Å": 3.23, "bonded": "Hf to 4 Hf and 1 N; C to 1 Hf (×3); H to 1 Hf"}, "after": {"eV_against_the_top_on_the_structures_mesh": -0.24, "parting_Hf1–C8_Å": 4.04, "bonded": "Hf to 4 Hf and 1 N; C to 1 Hf (×4); H to 1 Hf"}}, "at_the_top": {"bonds_to_the_slab_Å": {"Hf1–N(s)": [2.13], "Hf1–Hf(s)": [3.1, 3.13, 3.16, 3.17], "C6–Hf(s)": [2.69], "C8–Hf(s)": [2.71], "C12–Hf(s)": [2.29], "H21–Hf(s)": [2.06]}, "own_bonds_Å": {"C2–C4": 1.42, "C4–C6": 1.42, "C6–C8": 1.45, "C2–C10": 1.41, "C8–C10": 1.44, "Hf1–C12": 2.34, "Hf1–C13": 2.41, "C12–C13": 1.45, "Hf1–C15": 2.55, "C13–C15": 1.43, "Hf1–C17": 2.56, "C15–C17": 1.42, "Hf1–C19": 2.42, "C12–C19": 1.44, "C17–C19": 1.43, "Hf1–H21": 2.01}, "bader_charge_e": -1.17, "bader_charges_e": {"Hf1": 1.44, "C2": -0.12, "C4": -0.13, "C6": -0.2, "C8": -0.21, "C10": -0.12, "C12": -0.57, "C13": -0.21, "C15": -0.17, "C17": -0.17, "C19": -0.2}, "work_function_eV": {"clean": 2.87, "with_it": 3.22}, "d_band_centre_of_the_bonded_atoms_when_clean_eV": 1.44, "moment_of_the_cell_μB": 0.48, "largest_move_of_a_slab_atom_Å": 0.21, "wavenumbers_cm-1": "103i 52 58 73 92 108 135 147 169 184 208 241 254 313 356 503 573 583 589 649 656 674 699 752 752 764 788 800 830 835 837 841 855 953 981 992 1002 1028 1032 1038 1047 1081 1091 1136 1213 1252 1285 1292 1310 1346 1365 1392 1394 1399 2889 3072 3080 3086 3103 3105 3111 3121 3140", "structure_Å": "Hf1 0.00 0.00 2.12; C2 -4.32 3.20 2.60; H3 -4.69 4.22 2.73; C4 -5.11 2.03 2.51; H5 -6.20 1.98 2.58; C6 -4.25 0.90 2.47; H7 -4.54 -0.13 2.67; C8 -2.88 1.38 2.55; H9 -2.14 0.81 3.12; C10 -2.96 2.82 2.63; H11 -2.13 3.49 2.84; C12 1.51 1.77 2.32; C13 2.17 0.64 2.94; H14 3.07 0.15 2.56; C15 1.51 0.28 4.15; H16 1.78 -0.54 4.82; C17 0.44 1.19 4.34; H18 -0.25 1.19 5.19; C19 0.44 2.09 3.24; H20 -0.25 2.92 3.11; H21 -1.12 -1.66 2.03; Hf(s) -1.16 -1.93 -0.02; Hf(s) 2.02 -1.17 -0.04; Hf(s) -1.98 1.27 0.00; Hf(s) 1.23 2.03 0.07; N(s) 0.02 0.05 -0.02; Hf(s) -5.02 0.46 -0.07"}}, "notes": ["Whatever has over nine atoms other than H is in a wider cell than the rest. Each energy is taken against its own cell's clean slab."], "run_times": ["a search for a fragment's poses with the learned potential PET-MAD (141 atoms): 1,310 s on 16 vCPUs (AMD EPYC).", "a search for a step's saddles with the learned potential PET-MAD (141 atoms): 2,531 s on 16 vCPUs (Intel Xeon).", "rev-vdW-DF2 search for a saddle and its ends in our DFT code, with the learned potential PET-MAD choosing the steps (141 atoms): 8,290 s on 16 vCPUs (Intel Xeon).", "rev-vdW-DF2 relaxation of a slab in our DFT code (120 atoms): 125 s on 16 vCPUs (AMD EPYC).", "a run of our DFT code that needed more memory, 2 runs (120 to 141 atoms): 1,107 to 2,708 s each on 16 vCPUs (AMD EPYC, Intel Xeon).", "rev-vdW-DF2 single point on a slab in our DFT code, with a search for lower electronic states, 2 runs (120 to 141 atoms): 928 to 1,196 s each on 32 vCPUs (AMD EPYC).", "r²SCAN+rVV10 single point on a slab in our DFT code, with a search for lower electronic states (120 atoms): 899 s on 16 vCPUs (Intel Xeon).", "optB88-vdW single point on a slab in our DFT code, with a search for lower electronic states (120 atoms): 219 s on 16 vCPUs (AMD EPYC).", "RPBE single point on a slab in our DFT code, with a search for lower electronic states (120 atoms): 162 s on 16 vCPUs (AMD EPYC).", "rev-vdW-DF2 single point on a slab in our DFT code, with a search for lower electronic states (120 atoms): 70 s on 16 vCPUs (AMD EPYC).", "searches for saddles and their ends with a learned potential, and not DFT (141 atoms): 30 s on one shared H100.", "rev-vdW-DF2 search for a saddle and its ends in our DFT code, with the learned potential PET-MAD choosing the steps (141 atoms): 3,668 s on 32 vCPUs (Intel Xeon).", "r²SCAN+rVV10 single point on a slab in our DFT code, with a search for lower electronic states (141 atoms): 1,635 s on 32 vCPUs (AMD EPYC).", "optB88-vdW single point on a slab in our DFT code, with a search for lower electronic states (141 atoms): 1,059 s on 32 vCPUs (AMD EPYC).", "RPBE single point on a slab in our DFT code, with a search for lower electronic states (141 atoms): 838 s on 32 vCPUs (AMD EPYC).", "rev-vdW-DF2 force constants of an adsorbate by finite differences in our DFT code, 4 runs (141 atoms): 3,181 to 6,111 s each on 16 vCPUs (AMD EPYC, Intel Xeon)."]}